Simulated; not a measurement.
{"material": "amorphous Si₅₆Y₃₁B₁₃ oxide", "nominal_atomic_percent": {"B": 4.68, "O": 64.03, "Si": 20.14, "Y": 11.15}, "how_its_cells_were_made": "The learned potential PET-MAD-S 1.6 cooled 6 melts of about 100 atoms (starting temperature 3900 to 4300 K) at 110 to 120 K/ps, with its pressure corrected to DFT's, to 45% of their starting temperature, and then to 300 K in a few ps. VASP, in r²SCAN+rVV10 without spin, then relaxed each glass's atoms and volume at 0 K. Springs kept the hot anions from pairing. So fast a quench leaves more disorder than a real glass has, and the composition may really crystallise or unmix.", "cell": "Number 4 of 6. One cell's values scatter about the glass's.", "atoms_in_the_cell": {"B": 5, "O": 64, "Si": 20, "Y": 11}, "structure": {"method": "A learned potential's quench, last relaxed in r²SCAN+rVV10 by our DFT code.", "cubic_cell_side_angstrom": 11.002, "positions_angstrom": {"B": [[7.25, 2.43, 6.22], [4.16, 9.5, 1.97], [1.16, 4.49, 1.99], [6.32, 10.23, 7.8], [0.84, 0.25, 4.46]], "O": [[5.06, 0.96, 4.39], [9.82, 9.31, 4.49], [2.94, 1.08, 8.81], [9.7, 4.62, 3.1], [4.32, 4.39, 2.2], [6.86, 10.27, 6.6], [3.3, 6.01, 4.04], [5.46, 2.14, 8.91], [5.71, 6.77, 4.83], [2.12, 10.49, 6.75], [5.72, 3.87, 10.97], [10.86, 3.83, 5.47], [8.52, 7.34, 3.46], [5.51, 7.81, 9.84], [7.77, 4.55, 4.69], [1.26, 9.87, 4.3], [2.89, 2.04, 0.9], [3.41, 6.54, 10.68], [1.08, 1.99, 7.09], [1.79, 1.12, 4.09], [2.07, 7.55, 8.81], [9.9, 6.57, 0.84], [6.97, 4.1, 2.25], [9.33, 8.71, 7.06], [3.93, 3.48, 4.61], [5.03, 10.68, 8.1], [0.16, 1.5, 10.02], [10.75, 10.51, 8.19], [4.24, 5.88, 6.5], [8.52, 3.78, 9.73], [3.51, 3.75, 9.56], [9.04, 1.33, 8.45], [7.53, 8.83, 0.26], [7.55, 0.3, 1.25], [10.61, 0.67, 4.84], [8.67, 2.34, 3.2], [4.07, 8.86, 0.78], [1.72, 4.55, 7.25], [3.86, 10.85, 2.09], [1.28, 5.82, 1.83], [7.82, 1.46, 5.53], [0.41, 7.52, 5.5], [10.39, 6.84, 8.39], [3.46, 8.26, 5.54], [9.39, 9.51, 1.9], [7.85, 3.23, 7.19], [8.37, 6.25, 6.72], [1.85, 3.98, 3.13], [4.54, 8.94, 3.14], [9.42, 10.53, 10.46], [0.27, 7.85, 2.88], [7.98, 7.31, 9.09], [1.17, 5.42, 10.08], [5.58, 6.7, 1.24], [3.59, 1.55, 6.36], [1.11, 7.88, 0.34], [5.55, 4.8, 8.46], [5.93, 2.88, 6.01], [10.36, 3.67, 8.05], [7.05, 9.76, 8.89], [7.36, 9.65, 3.56], [4.67, 0.45, 10.71], [5.37, 2.01, 1.81], [0.48, 3.59, 1.27]], "Si": [[8.91, 2.98, 8.43], [3.36, 4.49, 3.5], [4.61, 2.2, 5.3], [0.56, 3.54, 6.91], [8.97, 7.34, 7.77], [4.14, 1.11, 1.09], [4.11, 6.84, 5.22], [8.24, 3.91, 3.27], [4.67, 7.44, 0.19], [4.55, 0.82, 9.14], [5.59, 3.65, 1.54], [7.0, 8.43, 9.79], [0.26, 7.05, 1.47], [5.13, 3.64, 9.48], [8.79, 8.94, 3.3], [1.85, 6.9, 10.28], [0.28, 8.57, 4.3], [8.45, 10.14, 0.69], [10.18, 0.45, 9.37], [2.34, 0.99, 7.27]], "Y": [[9.89, 5.44, 10.04], [9.68, 5.84, 4.91], [6.42, 5.19, 6.44], [9.03, 10.78, 6.45], [3.5, 10.29, 4.79], [0.74, 8.65, 7.5], [3.24, 5.54, 8.31], [10.95, 2.6, 3.62], [1.65, 2.93, 10.45], [6.33, 7.58, 2.99], [7.02, 0.83, 3.24]]}}, "density": {"method": "The volume that VASP's r²SCAN+rVV10 gave after the learned potential's quench.", "known_error": "It was 4% from the measured density (root mean square) in 45 oxide glasses and dense films.", "g_per_cm3": 3.26}, "thermal_conductivity": {"method": "Calculated by the harmonic theory of Allen and Feldman, in r²SCAN+rVV10 without spin, by our plane-wave PAW DFT code. That relaxed the cell's atoms again at its volume, to 0.003 eV/Å, and found its force constants by perturbation theory, at 500 eV and Γ. They were interpolated to 4×4×4 wavevectors, with the long-ranged forces of the Born charges. A mode's diffusivity sums its couplings to the others by the heat flux, and we gave that sum's delta function a Gaussian's standard deviation of 1.4 meV, which is four spacings of the lower half of the modes. The modes have Bose–Einstein statistics, and the structure is frozen at every temperature. Anharmonicity, the long free paths of sound waves, any electrons' heat and a film's interfaces are left out.", "known_error": "It usually reads low, and it failed its check on films. For about 55 bulk oxide glasses at room temperature, it gave a median 0.8 of the measured value, and 0.65 to 1.1 for eight in ten. About a quarter of those were measured as diffusivities, which we multiplied by our own heat capacities. For 19 oxide and nitride films the median was 0.8 too, but that range was 0.5 to 1.6, and it predicted the changes between one laboratory's films no better than assuming none. In–Zn and In–Ga–Zn oxides read 0.45 to 0.75, and no oxide of Hf or Zr could be checked. Other temperatures are nearly unchecked, and the cold values can be much lower still, as Si₃N₄'s was at 100 K.", "at_300_k_w_per_m_k": 0.733, "along_x_y_and_z_at_300_k_w_per_m_k": [0.73, 0.697, 0.771], "by_temperature_w_per_m_k": {"100 K": 0.417, "150 K": 0.546, "200 K": 0.63, "250 K": 0.689, "300 K": 0.733, "400 K": 0.792, "500 K": 0.83, "600 K": 0.855}}, "dielectric_response": {"method": "Perturbation theory in r²SCAN+rVV10 by our DFT code, on a shifted 2×2×2 mesh, with the ions' part from the harmonic modes at Γ. One soft mode can dominate that part in a cell.", "known_error": "These weren't themselves checked against measurements. In 356 oxide cells both constants were a median 2% above those of a method in VASP, whose static constant erred by about 25% against measured oxides. That one was 1.6 to 1.8 times too high for five of nine films with much La or Zr, and only 0.4 to 0.6 of the four highest measured constants, those of Nb₂O₅, SrTa₂O₆, LaLuO₃ and a bismuth borate.", "electronic_dielectric_constant": 2.73, "static_dielectric_constant": 7.86, "mean_born_charges_e": {"B": 2.1, "O": -1.81, "Si": 3.26, "Y": 3.62}}, "run_times": ["r²SCAN+rVV10 relaxation, perturbation theory with a field and Allen–Feldman sums in our DFT code (100 atoms): 435 s on 16 vCPUs (AMD EPYC)."]}